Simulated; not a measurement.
{"formula": "CaTaGe3", "space_group": "P6_3/mmc", "property": "relaxed structure and formation energy", "method": {"name": "r²SCAN", "program": "dft", "known_error": "On alloys and other crystals with few anions or none in our tests, it missed measured formation enthalpies by 0.05 eV per atom and volumes by 1.5% on average. Its competing phases and elements may have used any of our builds. Put on one zero, their energies agreed within 0.13 meV per atom in nine of ten, but about one magnetic run in fifty ended in another state."}, "notes": ["A learned potential took the relaxation's first steps, and DFT finished it. No distortion of lower symmetry was looked for, except any that an order of spins or orbitals brings, so the crystal may be unstable against one.", "The values with spin–orbit coupling rest on a further run, with no atom moved. All the others leave it out.", "The hull is built from a list of measured and predicted phases of these elements, in the same method. Most of those were relaxed by a learned potential and then loosely by DFT, which in a few left the potential's cell as it was.", "In our tests the cohesive energies of 22 transition metals missed by 0.4 eV per atom on average, and a compound carries its elements' errors in proportion.", "The states at the Fermi level are averaged over about 0.1 eV.", "The formation energy is relative to fcc Ca, bcc Ta and diamond Ge.", "Our list of phases has no other structure of this formula, so none was compared."], "values": {"formation_energy_eV_per_atom": -0.389, "energy_above_hull_meV_per_atom": 81, "cohesive_energy_eV_per_atom": 4.72, "band_gap_eV": 0.0, "states_at_fermi_level_per_eV_per_atom": 0.23, "unenhanced_sommerfeld_coefficient_mJ_per_K2_per_mol_of_atoms": 0.54, "density_g_per_cm3": 7.19, "volume_Å3_per_atom": 20.26, "magnetic_order": "none", "formation_energy_with_spin_orbit_eV_per_atom": -0.39, "band_gap_with_spin_orbit_eV": 0.0, "states_at_fermi_level_with_spin_orbit_per_eV_per_atom": 0.23, "dimensions_of_bonding": 3, "is_polar": false, "nearest_neighbours_Å": {"Ge–Ge": 2.52, "Ta–Ge": 2.63, "Ca–Ge": 3.17}, "neighbours": {"Ca": "12 Ge (6 at 3.17 and 6 at 3.29 Å) [distorted anticuboctahedron]", "Ta": "6 Ge at 2.63 Å and 2 Ta at 2.95 Å", "Ge": "2 Ge at 2.52 Å, 2 Ta at 2.63 Å and 4 Ca (2 at 3.17 and 2 at 3.29 Å)"}, "shortest_distances_of_other_pairs_Å": {"Ca–Ta": 3.92}, "lowest_mixture_of_other_formulas": [{"formula": "CaGe2", "space_group": "R-3m", "share_of_atoms": 0.6, "formation_energy_eV_per_atom": -0.56, "structure_is_from": "the Materials Project"}, {"formula": "Ta5Ge3", "space_group": "I4/mcm", "share_of_atoms": 0.32, "formation_energy_eV_per_atom": -0.418, "structure_is_from": "our own calculations"}, {"formula": "Ge", "share_of_atoms": 0.08}], "energy_above_that_mixture_meV_per_atom": 81}, "structure": {"cell": {"a": 6.293, "c": 5.908}, "sites": [["Ca", "2c", "1/3", "2/3", 0.25], ["Ta", "2a", 0, 0, 0], ["Ge", "6h", 0.8001, 0.6002, 0.25]], "relaxed_in": "r²SCAN", "before_relaxation": {"source": "a calculated one from the Alexandria database", "space_group": "P6_3/mmc", "cell": {"a": 6.361, "c": 5.906}, "sites": [["Ca", "2c", "1/3", "2/3", 0.25], ["Ta", "2a", 0, 0, 0], ["Ge", "6h", 0.8006, 0.6012, 0.25]]}}, "notes_on_the_results": {"notes": ["No moments survive from a start with parallel spins.", "Its electrons could fill whole bands, but these overlap the next by at least 1.37 eV."]}, "run_times": {"relaxation_and_ground_state": ["The learned potential PET-MAD, first guess at the structure, which DFT may not use (10 atoms): 14 s on 4 vCPUs (AMD EPYC).", "r²SCAN single point, 4 runs (10 atoms): from 7 s (6×6×6 k-mesh, light settings) to 18 s (4×4×4 k-mesh, spin-polarised) on 4 vCPUs, summing to 53 s.", "r²SCAN relaxation, 2 runs (10 atoms): 9 s (576 k-points, 3 steps) and 10 s (252 k-points, 6 steps) on 16 vCPUs (AMD EPYC).", "r²SCAN single point with band energies (10 atoms, 7×7×7 k-mesh, bands at 120 k-points): 13 s on 16 vCPUs (Intel Xeon).", "r²SCAN single point with density of states (10 atoms, 5×5×5 k-mesh, 10×10×10 k-mesh for the density of states): 15 s on 4 vCPUs (AMD EPYC).", "r²SCAN+SOC single point with density of states (10 atoms, 5×5×5 k-mesh, 10×10×10 k-mesh for the density of states): 22 s on 16 vCPUs (AMD EPYC).", "Together these used 20 vCPU-minutes."]}}